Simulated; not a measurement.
{"material": "Hf0.5Zr0.5O2 with Gd on 12.5% of the cation sites and compensating vacancies on 3.12% of the O sites, as a (001) film at -2% biaxial strain", "series": ["Hf0.5Zr0.5O2 with 2n Gd on cation sites and n anion vacancies, in a cell of 32 formula units, as a (001) film at -2% strain: the number n changes", "Hf0.5Zr0.5O2 with 4 X on cation sites and 2 anion vacancies, in a cell of 32 formula units, as a (001) film at -2% strain: the element X changes", "Hf0.5Zr0.5O2 with 4 Gd on cation sites and 2 anion vacancies, in a cell of 32 formula units, as a (001) film: the strain changes", "Fluorite oxides with 4 Gd on cation sites and 2 anion vacancies, in a cell of 32 formula units, as a (001) film at -2% strain: the host changes"], "method": "Plane-wave PAW DFT in our DFT code, with static nuclei, in a neutral periodic cell of 32 formula units, Hf14Zr14Gd4O62. Structures were searched with the learned potential PET-MAD, which also proposed the steps, and relaxed on r²SCAN+rVV10's forces at the k-point (¼, ¼, ¼). Values in r²SCAN, PBEsol and LDA are each relaxed again in that functional, on its own lattice, and HSE06's are single points on the r²SCAN+rVV10 structures. Energies, gaps and charges are taken on four k-points that include Γ, after a search for lower electronic states, which also tries spin in the main method, and in the others if the gap is narrow. A gap is between the last filled and the first empty level there, a defect's included. The smooth cutoff is centred at 570 eV, or 510 eV in HSE06. The film is a bulk cell with no surfaces, whose plane is held at this strain from the same composition's stress-free polar phase (positive is tensile). It can stretch and shear out of that plane. The polar phase's long axis is a, its polar and spacer layers alternate along b, and its polar axis is c. Space groups are those of the pure oxides. The starting state was tested for a plateau by relaxing its atoms further, towards 0.001 eV/Å, and then its cell if they moved, and any fall of over 0.5 meV per formula unit was kept. The reversed states and any minimum on a route weren't tested so. The cations are in one fixed quasi-random arrangement. The 4f shell of Gd is held in the core. Coordinations are Hoppe's effective ones, with their weighted bond lengths. The dopants' and vacancies' sites aren't searched again in the reversed state, so it can differ in energy. Uniform reversal is a climbing elastic band on which the rows of anions along c are held in step, as is the ions' net shift along a and b. The atoms are otherwise free. A barrier is its top over the starting state. That top wasn't tested for a second unstable direction, so a lower way may lie beside it. The polarisation is half the charge that a reversal moves along c, by Berry phases. Those phases, and the images' and the reversed state's energies, are at (¼, ¼, ¼). The steepest slope is the field along c at which the band's own path would run downhill throughout. Nothing is relaxed in a field, so it only estimates the intrinsic coercive field. Real films switch by nuclei and moving walls, at lower fields. The free path holds no atoms, and its barrier depends on the cell's size. It was searched with PET-MAD, on which its way between the saddles rests. The other methods have only the saddle that is highest in the main one.", "known_errors": ["The checks against measurements give mean differences, for r²SCAN+rVV10 unless another method is named. Our marks were set beforehand. A value's is in brackets, and changes between compositions or stresses have to be within 50% of their size, with 80% going the right way.", "The polarisation by the tetragonal route, against spontaneous ones inferred from Y-doped HfO2 films: 12% off on 3 values (mark 20%). This met our marks.", "That polarisation, against √3 times the remanent one of (111) HfO2 films with Ce, Y or Zr: 2.1 times as large on 5 values (mark 20%); the changes are 46% off; 2 of 2 go the right way. This missed our marks. A remanent value counts only the part of a film that is polar and switches.", "The steepest slope of a uniform reversal's energy against its polarisation, on the route where it's least, against the coercive fields along c of (111) HfO2 films with Ce, Y or Zr: 7.7 times as large on 5 values (mark 50%). This missed our marks. Films switch by nuclei and moving walls.", "Barriers have no measured values. Other dopants weren't checked, nor the effects of vacancies or strain.", "VASP's r²SCAN+rVV10 differs by 4% on 22 barriers (of 74 meV per formula unit on average).", "In undoped crystals, on 24 barriers (of 106 meV per formula unit on average), the differences from the RPA are 5% for r²SCAN+rVV10, 7% for r²SCAN, 5% for PBEsol, 9% for LDA and 12% for HSE06.", "The free path is searched twice, the second time harder, and the lower sound one is kept. ", "Our DFT code warns that the Berry phases' mesh is coarse, but 2×2×4 k-points changed 15 polarisations by 0.3% at most.", "Another quasi-random arrangement of the dopants changed 48 uniform barriers by 11% on average, and 37 meV per formula unit at most."], "doubts": ["Some of these results are doubtful; see the notes after them."], "starting_state": {"r²SCAN+rVV10": {"a_b_c_A": [5.162, 4.985, 5.21], "angles_deg": [89.4, 89.8, 90.0], "volume_per_cation_site_A3": 33.51, "by_element": {"Gd": {"coordination": 6.8, "bond_A": 2.304, "bader_charge_e": 2.2}, "Hf": {"coordination": 6.5, "bond_A": 2.108, "bader_charge_e": 2.71}, "Zr": {"coordination": 6.6, "bond_A": 2.13, "bader_charge_e": 2.68}, "O": {"coordination": 3.4, "bond_A": 2.132, "bader_charge_e": -1.36}}, "mean_anion_shifts_from_fluorite_A": {"tetragonal_along_a": 0.293, "polar_along_c": 0.244, "antipolar_along_c": 0.238}, "mean_stress_in_the_plane_GPa": -9.0}, "gap_eV": {"r²SCAN+rVV10": 4.21, "HSE06": 5.36}}, "uniform_reversal": {"by the tetragonal structure": {"motion": "The threefold oxygens go back through their fluorite sites, and the same layers end polar.", "no_band_to_a_reversed_state": "In r²SCAN+rVV10 the reversed state relaxed to a structure nearer to the tetragonal phase. It ended 0.28 Å rms from the pure tetragonal phase, with 2 atoms over 0.7 Å from its sites, and 18% of the way to the monoclinic phase.", "r²SCAN+rVV10": {"tetragonal_minimum": "a distorted one, in which only 62% of the Hf and Zr that could have eight bonds keep them", "anions'_mean_travel_against_the_cations_A": 0.184, "effective_charge_of_an_anion_over_that_travel_e": -2.02, "images": {"charge_switched_uC_per_cm2": [0.0, 5.1, 10.6, 16.4, 23.3, 30.0, 34.4], "largest_force_left_eV_per_A": 0.07}}, "top": {"r²SCAN+rVV10": {"a_b_c_A": [5.162, 4.985, 5.201], "angles_deg": [89.9, 89.7, 90.0], "volume_per_cation_site_A3": 33.46, "by_element": {"Gd": {"coordination": 7.1, "bond_A": 2.309, "bader_charge_e": 2.21}, "Hf": {"coordination": 6.4, "bond_A": 2.109, "bader_charge_e": 2.72}, "Zr": {"coordination": 6.6, "bond_A": 2.136, "bader_charge_e": 2.69}, "O": {"coordination": 3.3, "bond_A": 2.138, "bader_charge_e": -1.36}}, "mean_anion_shifts_from_fluorite_A": {"tetragonal_along_a": 0.227, "polar_along_c": 0.147, "antipolar_along_c": 0.117}, "mean_stress_in_the_plane_GPa": -8.2}, "gap_eV": {"r²SCAN+rVV10": 4.3, "HSE06": 5.44}}}, "with the layers changing roles": {"motion": "The spacer layers turn polar as the polar ones turn into spacers. Halfway is the Pbcn structure, or the tetragonal one where the antipolar shift vanishes.", "no_band_to_a_reversed_state": "In r²SCAN+rVV10 the reversed state relaxed to a structure nearer to the tetragonal phase. It ended 0.28 Å rms from the pure tetragonal phase, with 2 atoms over 0.7 Å from its sites, and 18% of the way to the monoclinic phase."}, "across the cation planes": {"motion": "The threefold oxygens go on through a plane of cations, by the Pbcm structure. That moves charge the opposite way to the other two routes.", "polarisation_uC_per_cm2": {"r²SCAN+rVV10": 70.4, "r²SCAN": 70.6, "PBEsol": 71.1}, "steepest_slope_as_a_field_there_and_back_MV_per_cm": {"r²SCAN+rVV10": [20.9, 16.8], "r²SCAN": [21.1, 16.8], "PBEsol": [20.8, 15.6]}, "r²SCAN+rVV10": {"anions'_mean_travel_against_the_cations_A": 0.773, "effective_charge_of_an_anion_over_that_travel_e": -1.97, "images": {"charge_switched_uC_per_cm2": [0.0, 7.1, 15.8, 26.2, 39.3, 53.9, 68.8, 83.6, 97.8, 110.9, 122.9, 132.8, 140.8], "largest_force_left_eV_per_A": 0.07}}, "top": {"r²SCAN+rVV10": {"a_b_c_A": [5.162, 4.985, 5.206], "angles_deg": [88.1, 90.1, 90.0], "volume_per_cation_site_A3": 33.48, "by_element": {"Gd": {"coordination": 6.5, "bond_A": 2.313, "bader_charge_e": 2.2}, "Hf": {"coordination": 6.0, "bond_A": 2.094, "bader_charge_e": 2.69}, "Zr": {"coordination": 6.0, "bond_A": 2.111, "bader_charge_e": 2.66}, "O": {"coordination": 3.0, "bond_A": 2.107, "bader_charge_e": -1.35}}, "mean_anion_shifts_from_fluorite_A": {"tetragonal_along_a": 0.331, "polar_along_c": 0.625, "antipolar_along_c": 0.63}, "mean_stress_in_the_plane_GPa": -6.4}, "gap_eV": {"r²SCAN+rVV10": 3.68, "HSE06": 4.75}}}}, "lowest_free_path_found": {"search": "PET-MAD relaxed 2 paths, towards 1 reversed state. The one that was kept, by its r²SCAN+rVV10 top, began as the route across the cation planes, taken by single rows of oxygen. It has 14 high summits in PET-MAD, of which r²SCAN+rVV10 refined 1.", "r²SCAN+rVV10": {"barrier_eV_per_cell": 1.69, "barrier_over_the_lowest_uniform_one": 0.3, "rows_of_oxygen_at_the_top": {"under a fifth of the way": 0, "on their way": 1, "over four fifths of the way": 7}}, "top": {"r²SCAN+rVV10": {"a_b_c_A": [5.162, 4.985, 5.213], "angles_deg": [90.9, 89.0, 90.0], "volume_per_cation_site_A3": 33.53, "by_element": {"Gd": {"coordination": 6.6, "bond_A": 2.292, "bader_charge_e": 2.19}, "Hf": {"coordination": 6.6, "bond_A": 2.115, "bader_charge_e": 2.72}, "Zr": {"coordination": 6.5, "bond_A": 2.129, "bader_charge_e": 2.67}, "O": {"coordination": 3.3, "bond_A": 2.133, "bader_charge_e": -1.36}}, "mean_anion_shifts_from_fluorite_A": {"tetragonal_along_a": 0.221, "polar_along_c": 0.975, "antipolar_along_c": 0.984}, "mean_stress_in_the_plane_GPa": -7.8}, "gap_eV": {"r²SCAN+rVV10": 3.99, "HSE06": 5.11}}}, "r²SCAN+rVV10_structure_at_the_top_across_the_cation_planes": {"cell_A": [[10.324, 0.0, 0.0], [0.0, 9.971, 0.0], [-0.014, 0.346, 10.407]], "fractional_positions": {"Gd": "0.0067 0.0006 0.9731; 0.2452 0.5041 0.2239; 0.5047 0.4994 0.4800; 0.5027 0.7561 0.7312", "Hf": "0.0169 0.0112 0.4777; 0.9861 0.2369 0.7071; 0.0159 0.5080 0.4832; 0.9831 0.7301 0.2266; 0.2584 0.2444 0.4875; 0.2516 0.7340 0.4598; 0.4898 0.2359 0.2199; 0.4919 0.2239 0.7222; 0.5129 0.5159 0.9939; 0.4910 0.7392 0.2172; 0.7390 0.0211 0.7437; 0.7674 0.2418 0.9869; 0.7765 0.2452 0.4682; 0.7640 0.7299 0.9609", "Zr": "0.9845 0.2439 0.2261; 0.0147 0.5218 0.9890; 0.9788 0.7396 0.7308; 0.2333 0.0100 0.2284; 0.2323 0.0116 0.7430; 0.2535 0.2344 0.9814; 0.2431 0.5223 0.7128; 0.2667 0.7414 0.9561; 0.5198 0.0091 0.9749; 0.5132 0.0417 0.4744; 0.7393 0.0125 0.2214; 0.7292 0.5062 0.2348; 0.7349 0.5063 0.7190; 0.7606 0.7300 0.4723", "O": "0.1267 0.1556 0.1074; 0.1348 0.1579 0.3511; 0.1248 0.1388 0.6013; 0.1245 0.1676 0.8439; 0.0478 0.4288 0.2369; 0.2061 0.4368 0.4656; 0.0673 0.4195 0.6951; 0.1879 0.4215 0.0030; 0.1267 0.6640 0.1019; 0.1145 0.6519 0.3566; 0.1226 0.6582 0.6005; 0.1272 0.6353 0.8476; 0.0571 0.9172 0.2275; 0.2022 0.9238 0.4767; 0.0508 0.9282 0.7351; 0.2124 0.9333 0.9708; 0.3739 0.1035 0.1014; 0.3784 0.0913 0.3395; 0.3733 0.1008 0.6014; 0.3758 0.1277 0.8563; 0.4282 0.3060 0.4092; 0.3236 0.3375 0.6743; 0.4139 0.3437 0.0553; 0.3791 0.6262 0.0959; 0.3797 0.6253 0.3520; 0.3689 0.6376 0.5967; 0.3771 0.5798 0.8538; 0.3181 0.8354 0.2513; 0.2966 0.8290 0.7511; 0.4557 0.8252 0.9565; 0.6253 0.1548 0.1019; 0.6336 0.1424 0.3483; 0.6303 0.1570 0.5928; 0.6304 0.1746 0.8584; 0.5441 0.4354 0.2275; 0.7044 0.4255 0.4475; 0.5604 0.4092 0.7157; 0.6846 0.4177 0.0042; 0.6283 0.6548 0.0961; 0.6268 0.6583 0.3424; 0.6367 0.6380 0.5996; 0.6309 0.6278 0.8556; 0.5615 0.9252 0.1908; 0.6146 0.8797 0.4949; 0.5491 0.9736 0.7576; 0.7136 0.9313 0.9643; 0.8710 0.1073 0.1064; 0.8807 0.0953 0.3536; 0.8735 0.0908 0.5999; 0.8719 0.1313 0.8462; 0.8008 0.3188 0.2450; 0.9618 0.3158 0.4722; 0.8125 0.3299 0.6777; 0.9397 0.3381 0.0050; 0.8693 0.6086 0.1036; 0.8770 0.6003 0.3540; 0.8787 0.6031 0.5989; 0.8743 0.5820 0.8465; 0.8109 0.8314 0.2382; 0.9293 0.8374 0.4891; 0.7890 0.8272 0.7325; 0.9497 0.7946 0.9401"}}, "notes_on_the_results": {"doubts": ["In LDA, the reversed state of the route across the cation planes relaxed to a structure nearer to the cubic phase. It ended 0.22 Å rms from the pure cubic phase, with 1 atom over 0.7 Å from its sites, and 14% of the way to the polar phase."]}, "run_times": ["tighter r²SCAN+rVV10 relaxations of the phases in our DFT code, 6 runs (94 atoms): 61 to 133 s each on 8 vCPUs (AMD EPYC 9755, Intel Xeon).", "one route's r²SCAN+rVV10 relaxations and elastic bands in our DFT code, with starts and steps from PET-MAD, 3 runs (94 atoms): 612 to 2,075 s each on 8 vCPUs (AMD EPYC 9755).", "a search for paths with PET-MAD, and its r²SCAN+rVV10 saddles in our DFT code, 2 runs (94 atoms): 751 to 1,409 s each on 16 vCPUs (AMD EPYC 9755, Intel Xeon 6975P-C).", "r²SCAN+rVV10 single points in our DFT code, with a search for lower electronic states and Bader charges (94 atoms): 1,881 s on 8 vCPUs (AMD EPYC 9755).", "the phases, bands and saddle relaxed again in r²SCAN, in our DFT code, with steps from PET-MAD (94 atoms): 1,021 s on 8 vCPUs (AMD EPYC 9755).", "tighter r²SCAN relaxations of the phases in our DFT code (94 atoms): 370 s on 8 vCPUs (AMD EPYC 9755).", "r²SCAN single points in our DFT code, with a search for lower electronic states (94 atoms): 808 s on 8 vCPUs (AMD EPYC 9755).", "the phases, bands and saddle relaxed again in PBEsol, in our DFT code, with steps from PET-MAD (94 atoms): 1,102 s on 8 vCPUs (AMD EPYC 9755).", "tighter PBEsol relaxations of the phases in our DFT code (94 atoms): 293 s on 8 vCPUs (AMD EPYC 9755).", "PBEsol single points in our DFT code, with a search for lower electronic states (94 atoms): 442 s on 8 vCPUs (AMD EPYC 9755).", "the phases, bands and saddle relaxed again in LDA, in our DFT code, with steps from PET-MAD (94 atoms): 496 s on 8 vCPUs (AMD EPYC 9755).", "tighter LDA relaxations of the phases in our DFT code (94 atoms): 230 s on 8 vCPUs (AMD EPYC 9755).", "LDA single points in our DFT code, with a search for lower electronic states (94 atoms): 363 s on 8 vCPUs (AMD EPYC 9755).", "HSE06 single points in our DFT code, with a search for lower electronic states (94 atoms): 67 s on one H100.", "r²SCAN+rVV10 single points in our DFT code, with a search for lower electronic states and Berry phases (94 atoms): 1,390 s on 8 vCPUs (AMD EPYC 9755).", "r²SCAN single points in our DFT code, with a search for lower electronic states and Berry phases (94 atoms): 1,006 s on 8 vCPUs (AMD EPYC 9755).", "PBEsol single points in our DFT code, with a search for lower electronic states and Berry phases (94 atoms): 467 s on 8 vCPUs (AMD EPYC 9755)."]}